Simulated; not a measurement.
{"formula": "Ca2SeAt2", "space_group": "R-3m", "property": "relaxed structure and formation energy", "method": {"name": "r²SCAN+rVV10", "program": "our DFT code", "known_error": "On layered crystals in our tests, it missed measured formation enthalpies by 0.08 eV per atom and volumes by 1.9% on average."}, "notes": ["A learned potential took the relaxation's first steps, and DFT finished it. No distortion of lower symmetry was looked for, except any that an order of spins or orbitals brings, so the crystal may be unstable against one.", "The values with spin–orbit coupling rest on a further run, with no atom moved. All the others leave it out. In our tests on six compounds, our DFT code and VASP differed by 0.01 eV per atom on average in the coupling's effect on the formation energy.", "The hull is built from a list of measured and predicted phases of these elements, in the same method. Most of those were relaxed by a learned potential and then loosely by DFT, which in a few left the potential's cell as it was.", "Our list of phases has no other structure of this formula, so none was compared.", "Nearly all the compounds of At from which the hull is built are copies of like elements' compounds, so a missing competing phase is likelier than usual.", "Spin–orbit coupling, left out unless a result names it, is strong in At. In our r²SCAN tests it raised four astatides' formation energies by 0.2 eV per At atom, lowered KAtF₄'s by as much, and narrowed the astatides' gaps by up to 0.9 eV.", "Astatine has no stable isotope, so this crystal is radioactive.", "The gap in r²SCAN+rVV10 is typically 20 to 30% too narrow, by our tests.", "With spin–orbit coupling a gap in r²SCAN+rVV10 is usually too narrow, so it needn't be nearer the real one than the gap without."], "structure": {"cell": {"a": 4.354, "c": 32.192}, "sites": [["Ca", "6c", 0, 0, 0.3846], ["Se", "3a", 0, 0, 0], ["At", "6c", 0, 0, 0.2211]], "relaxed_in": "r²SCAN+rVV10", "before_relaxation": {"source": "a guess, made by putting other elements into another crystal's structure, with its cell estimated from like compounds, by learned potentials and a fit to DFT's volumes", "space_group": "R-3m", "cell": {"a": 4.329, "c": 33.362}, "sites": [["Ca", "6c", 0, 0, 0.3828], ["Se", "3a", 0, 0, 0], ["At", "6c", 0, 0, 0.2222]]}}, "values": {"formation_energy_eV_per_atom": -1.862, "energy_above_hull_meV_per_atom": 22, "band_gap_eV": 2.73, "gap_is_direct": false, "least_direct_gap_eV": 3.4, "density_g_per_cm3": 5.46, "volume_Å3_per_atom": 35.24, "magnetic_order": "none", "formation_energy_with_spin_orbit_eV_per_atom": -1.772, "band_gap_with_spin_orbit_eV": 1.9, "least_direct_gap_with_spin_orbit_eV": 2.66, "dimensions_of_bonding": 2, "is_polar": false, "nearest_neighbours_Å": {"Ca–Se": 3.01, "Ca–At": 3.19}, "neighbours": {"Ca": "3 Se at 3.01 Å and 3 At at 3.19 Å [CaSe₃At₃ octahedron, angles 86 to 93°]", "Se": "6 Ca at 3.01 Å", "At": "3 Ca at 3.19 Å"}, "lowest_mixture_of_other_formulas": [{"formula": "CaAt2", "space_group": "P-3m1", "share_of_atoms": 0.6, "formation_energy_eV_per_atom": -1.583, "structure_is_by_analogy": true}, {"formula": "CaSe", "space_group": "Fm-3m", "share_of_atoms": 0.4, "formation_energy_eV_per_atom": -2.337, "structure_is_from": "the Materials Project"}], "energy_above_that_mixture_meV_per_atom": 22}, "notes_on_the_results": {"notes": ["Through its 3 Se, Ca shares edges with 3 Ca, and corners with 9 Ca (Ca–Se–Ca 93 to 180°). That count leaves out At.", "The strongest bonds, judged by their lengths, form layers, and the shortest contact between those is At–At at 4.31 Å.", "The formation energy is relative to fcc Ca, trigonal Se and solid At₂ (a calculated form, as the solid has never been made).", "The relaxed crystal is itself among the listed phases, one built by analogy with a form of Ca₂SeI₂.", "No moments survive from a start with parallel spins.", "The band gap is indirect, from Γ to the zone-boundary point k = (0.5, 0, 0.5). The least direct gap lies at the zone-boundary point k = (0.5, 0, 0.5). Here k is in the reciprocal axes of the conventional cell."]}, "run_times": {"relaxation_and_ground_state": ["The learned potential PET-MAD, first guess at the structure, which DFT may not use (5 atoms): 8 s on 4 vCPUs (AMD EPYC).", "Our DFT code, r²SCAN+rVV10 single point, 2 runs (5 atoms): 15 s (49 k-points) and 46 s (64 k-points, spin-polarised) on 4 vCPUs (Intel Xeon).", "Our DFT code, r²SCAN+rVV10 relaxation (5 atoms, 64 k-points, 21 steps): 3.0 min on 4 vCPUs (Intel Xeon).", "Our DFT code, r²SCAN+rVV10 relaxation (5 atoms, 338 k-points, 6 steps): 29 s on 16 vCPUs (Intel Xeon).", "Our DFT code, r²SCAN+rVV10 single point with band energies, 3 runs (5 atoms, 64 k-points): from 17 s (bands at 12 k-points) to 26 s (bands at 44 k-points) on 4 vCPUs (Intel Xeon), summing to 68 s.", "Our DFT code, r²SCAN+rVV10+SOC single point with band energies (5 atoms, 49 k-points, bands at 9 k-points): 63 s on 4 vCPUs (Intel Xeon).", "Our DFT code, r²SCAN+rVV10+SOC single point with band energies (5 atoms, 49 k-points, with a search for the band edges over many further k-points): 86 s on 16 vCPUs (Intel Xeon).", "Together these used 56 vCPU-minutes."]}}